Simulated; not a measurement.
{"fragment": "H", "formula": "H", "covered_by": "chd*, 3 in the cell, or 1.9 a nm²", "abbreviations": {"chd": "1,3-cyclohexadiene, C6H8"}, "face": "Ru(0001)", "about": "Part of a network of reactions for the thermal atomic layer deposition of Ru on itself. The slab was cut from the crystal at rev-vdW-DF2's lattice (a = 2.711, c = 4.276 Å), and is 6.4 Å thick, with its lowest 50% of atoms held. In rev-vdW-DF2's tests of this slab with Cl, CO and an adatom, a finer k-mesh than the energies' moved an energy of adsorption by up to 0.01 eV (0.5%), a wider cell (where the site was the same) by 0.01 eV (0.6%), and more held layers by 0.07 eV (3.3%), where the percentages are of those energies' mean size.", "method": "Plane-wave PAW DFT in our DFT code. rev-vdW-DF2 made the structures and vibrations, from starts that learned potentials proposed, and r²SCAN+rVV10, optB88-vdW and RPBE are single points on those structures. optB88-vdW is close kin to rev-vdW-DF2, so their agreement shows little. RPBE has no dispersion, so it binds large fragments too weakly, to the slab and to each other. A star marks what is adsorbed. Energies are electronic, with no zero-point energy unless they say so. PET-MAD ran with D3 dispersion. The slab is Ru100, with its lowest 50 atoms held, in a cell of 1.59 nm² by 22.5 Å, with a dipole correction. Its k-mesh is 2×2 shifted for structures and 3×3 shifted for energies, which are extrapolated from a Gaussian smearing of 0.2 eV. Each energy had a search for lower electronic states. rev-vdW-DF2's also tested for a magnet, and the other methods have spin only where it found one. In a bond or a structure the slab's atoms are marked (s) and the layer's (l), and z is from the slab's highest atom under the layer alone. Atoms count as bonded within 1.22 times the sum of their covalent radii plus 0.1 Å, and hollows of different stacking aren't told apart. Wavenumbers are with the slab held still, so by the reduced mass the stretch of a bond to one of its atoms is too low, by up to about half where that atom is much the lighter. The layer is held still too, so the stretch of a heavy atom's bond to one of its light atoms can be several times too low. The layer's copies are spectators, and whatever the equation names is added to them. Every structure has that same count, which stay whole on the slab but are arranged anew, and its energy is taken against the layer alone, as its own search arranged it, which needn't be the lowest way. What is added can squeeze the spectators into the rest of a small cell, which can cost more than on a wide face at this coverage. Only a metal atom that is added, bare or in a complex, may bond to spectators, and not if one of its ligands is their like. Any other bond to one counts as another species, and so as another step. Whether such a layer would form, or last at a process's temperature, isn't tested here.", "the_layer_alone_in_rev-vdW-DF2": {"copies_by_their_bonds": {"C to 1 Ru (×3); C to 2 Ru; H to 1 Ru": 3}}, "known_errors": ["Against 9 binding energies of H, O and small molecules on Ru, Rh and Ir, derived from measurements, the mean absolute error was 0.33 eV (29% of the mean size) in rev-vdW-DF2, 0.49 (43%) in r²SCAN+rVV10, 0.33 (29%) in optB88-vdW and 0.29 (25%) in RPBE. In rev-vdW-DF2, all of them were too strong. RPBE's error is mostly that of NH₃ and two alkanes, which it binds too weakly or not at all. In rev-vdW-DF2, 7 differences between them of over 0.2 eV (0.61 on average) were 25% off, and 100% had the right sign. So rev-vdW-DF2 missed our pass mark (0.2 eV and 25%, with differences under 50% off and 85% right in sign). Trends between faces are barely tested. No measured case had a halogen, a precursor or a large ligand, or was on Mo or a compound.", "That check is of clean faces. Among spectators only two values were checked, water's binding among O on Ru and CO's barrier to burning among O on Rh (with 0.44 of a layer, against the measured 0.5), and the mean absolute error was 0.18 eV (20% of the mean size) in rev-vdW-DF2, 0.33 (37%) in r²SCAN+rVV10, 0.18 (21%) in optB88-vdW and 0.27 (30%) in RPBE. These are too few for a pass.", "A lower arrangement may exist. A fragment that is no step's reactant has seldom had such a start.", "Of 161 random states and tops on covered faces, a search twice as long from another seed found one lower by over 0.1 eV for 29 (18%), by 1.12 eV at most, and only a higher one for 25. It found one for 1 of the 2 that had none.", "In 14 random cases with no spin in the narrower cells, VASP's r²SCAN+rVV10 gave the saddles' heights over their two ends within 0.008 eV of this program's on average (1.0% of their mean size), and 0.04 eV at worst."], "search": "The learned potential PET-MAD relaxed 73 starts, and then 32 changes to the lowest. Some were set aside, as it bonded to a spectator (5 starts); a spectator broke up (4 starts). Another learned potential relaxed the lowest again. DFT relaxed 4 of the proposed structures.", "reaction": "0.5 H2(g) → H*", "its_energy_eV": {"covered": {"rev-vdW-DF2": -0.58, "r²SCAN+rVV10": -0.7, "optB88-vdW": -0.5, "RPBE": -0.51, "range": "0.20 eV, 35% of their mean size (0.20 eV without RPBE)", "signs": "agree"}, "clean": {"rev-vdW-DF2": -0.62, "r²SCAN+rVV10": -0.73, "optB88-vdW": -0.56, "RPBE": -0.47}}, "rise_from_the_clean_face_eV": {"rev-vdW-DF2": 0.04, "r²SCAN+rVV10": 0.03, "optB88-vdW": 0.06, "RPBE": -0.04, "range": "0.10 eV, of values near zero (0.03 eV without RPBE)", "signs": "differ, but only by RPBE's"}, "in_rev-vdW-DF2": {"bonded": "H to 3 Ru", "bonded_on_the_clean_face": "H to 3 Ru", "bonds_to_the_slab_Å": {"H1–Ru(s)": [1.9, 1.9, 1.93]}, "bader_charge_e": -0.28, "work_function_eV": {"the_layer_alone": 3.68, "with_it": 3.63}, "wavenumbers_cm-1": "743 790 1108", "to_the_nearest_spectators_Å": ["H1–H(l) 2.80", "H1–H(l) 3.12", "H1–H(l) 3.97"], "structure_Å": "H1 0.00 0.00 0.95; Ru(s) 0.01 -1.56 -0.14; Ru(s) -1.36 0.82 -0.14; Ru(s) 1.33 0.78 -0.15; H(l) -2.40 -0.21 2.37; H(l) 1.69 2.16 2.44; H(l) 1.08 -3.74 1.74"}, "notes": ["Some of the clean face's values are from a cell of another width."], "run_times": ["a search for a fragment's layers with the learned potential PET-MAD (226 atoms): 4,389 s on 16 vCPUs (AMD EPYC).", "anneals by molecular dynamics, and relaxations with a learned potential, and not DFT (142 atoms): 111 s on one shared H100.", "relaxations with a learned potential, and not DFT, 2 runs (142 to 143 atoms): 1 to 2 s each on one shared H100.", "rev-vdW-DF2 relaxation of a slab in our DFT code, 8 runs (142 to 143 atoms): 220 to 540 s each on 16 vCPUs (AMD EPYC, Intel Xeon).", "rev-vdW-DF2 single point on a slab in our DFT code, with a search for lower electronic states, 4 runs (142 to 143 atoms): 122 to 1,234 s each on 16 vCPUs (AMD EPYC, Intel Xeon).", "a search for a fragment's poses with the learned potential PET-MAD (101 atoms): 45 s on 16 vCPUs (AMD EPYC).", "a search for a fragment's poses among spectators with the learned potential PET-MAD (143 atoms): 395 s on 16 vCPUs (AMD EPYC).", "r²SCAN+rVV10 single point on a slab in our DFT code, with a search for lower electronic states, 2 runs (142 to 143 atoms): 384 to 940 s each on 16 vCPUs (AMD EPYC, Intel Xeon).", "optB88-vdW single point on a slab in our DFT code, with a search for lower electronic states, 2 runs (142 to 143 atoms): 143 to 162 s each on 16 vCPUs (AMD EPYC, Intel Xeon).", "RPBE single point on a slab in our DFT code, with a search for lower electronic states, 2 runs (142 to 143 atoms): 170 to 274 s each on 16 vCPUs (Intel Xeon).", "rev-vdW-DF2 force constants of an adsorbate by finite differences in our DFT code (143 atoms): 213 s on 16 vCPUs (AMD EPYC)."]}